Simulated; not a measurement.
{"formula": "LiAsO3", "space_group": "C2/c", "property": "surface energy and band edges", "of": {"face": "(1 0 0)", "terminations": ["half a plane of Li, with O at 1.14 Å beneath it as cut", "half a plane of Li, with O at 1.14 Å beneath it as cut"]}, "method": {"name": "r²SCAN on a slab, with HSE06 for the band edges that are marked so", "program": "dft", "known_error": "In our tests on ten faces, ionisation energies were on average 0.4 eV off in HSE06 and 0.8 in r²SCAN, and up to 1.1 and 1.7 too low (MgO), and seven faces' affinities 0.3 and 0.4 eV off on average, and up to 0.9 and 1.2; the surface energy is untested."}, "notes": ["The cut leaves half of one plane on each side, and a face that ends in a whole plane can have very different values.", "The cut breaks 20.5 Li–O (1.93 to 2.32 Å) bonds per nm², for the two new faces together.", "The slab's two sides end in the same planes, but their atoms may lie differently, so its energy and stress are their means, and any pair of numbers has one for each.", "The slab is bare and stoichiometric. A learned potential (PET-OMat) chose its cut and starting positions, from which r²SCAN relaxed it, with its middle held. A reconstruction may have been missed.", "The remaining notes are on the crystal's structure and ground state.", "A real form can lie above another if it is made at high pressure or temperature. DFT can also misrank two forms, as r²SCAN puts rutile above anatase, and hcp Co above bcc.", "The gap in r²SCAN is typically 20 to 30% too narrow, by our tests."], "caution": "Some of these results are doubtful; see the notes after them.", "values": {"mean_surface_energy_J_per_m2": 0.44, "ionisation_energy_eV": [6.55, 6.6], "electron_affinity_eV": [2.48, 2.53], "ionisation_energy_hse06_eV": [7.43, 7.48], "electron_affinity_hse06_eV": [2.12, 2.17], "mean_tensile_surface_stress_averaged_over_directions_N_per_m": -0.4, "outer_atoms_move_out_from_slab_middle_A": [{"Li": -0.58}, {"Li": -0.58}]}, "structure": {"cell": {"a": 10.147, "b": 9.326, "c": 5.224, "beta": 110.26}, "sites": [["Li", "4e", 0, 0.105, 0.25], ["Li", "4e", 0, 0.7872, 0.25], ["As", "8f", 0.2081, 0.4043, 0.2366], ["O", "8f", 0.1282, 0.2519, 0.126], ["O", "8f", 0.1195, 0.084, 0.6412], ["O", "8f", 0.1385, 0.4653, 0.4814]], "relaxed_in": "r²SCAN", "starting_structure": "a measured one from the Crystallography Open Database", "slab": {"atoms": 100, "thickness_A": 23.8, "surface_cell": {"a": 5.22, "b": 9.33, "gamma": 90.0}}}, "ground_state": {"method": "r²SCAN", "program": "dft", "energy_above_hull_meV_per_atom": 27, "magnetic_order": "none"}, "notes_on_the_results": {"notes": ["Relaxing moves Li atoms by up to 1.6 Å, so the values are of a face that has rearranged, and may no longer end as it was cut.", "Another cut of this face gives 0.6 J/m².", "The remaining notes are on the crystal's structure and ground state.", "The crystal lies 27 meV per atom above another structure of this formula, a measured one (COD 1529820) in space group R-3."]}, "run_times": {"this_property": ["The learned potential PET-OMat, first guess at the structure, which DFT may not use (20 atoms): 8 s on 4 vCPUs (Intel Xeon).", "The learned potential PET-OMat, screening and relaxations of candidate slabs, 3 runs (at most 128 atoms): from 2.3 min (1 face) to 12 min (13 faces) on 16 vCPUs, summing to 18 min.", "r²SCAN relaxation in a fixed cell, 10 runs (cell with vacuum): from 12 s (40 atoms, 12 k-points, 8 steps) to 1.7 min (60 atoms, 8 k-points, 10 steps) on 16 vCPUs, summing to 5.8 min.", "r²SCAN single point, 14 runs (cell with vacuum): from 8 s (40 atoms, 12 k-points) to 69 s (60 atoms, 12 k-points) on 16 vCPUs, summing to 4.8 min.", "r²SCAN single point, 5 runs: from 15 s (20 atoms, 48 k-points) to 38 s (40 atoms, 6 k-points, cell with vacuum) on 4 vCPUs (Intel Xeon), summing to 1.9 min.", "r²SCAN single point with band energies, 5 runs (12 k-points, cell with vacuum): from 23 s (60 atoms, bands at 29 k-points) to 75 s (100 atoms, bands at 18 k-points) on 16 vCPUs (AMD EPYC), summing to 3.9 min.", "r²SCAN single point with band energies, 2 runs (20 atoms, bands at 1 k-point): 8 s (24 k-points) and 9 s (36 k-points) on 4 vCPUs (Intel Xeon).", "HSE06 single point with band energies (20 atoms, 24 k-points, bands at 1 k-point): 8 s on 16 vCPUs (AMD EPYC).", "HSE06 single point, 5 runs (6 k-points, cell with vacuum): from 21 s (40 atoms) to 72 s (60 atoms) on 16 vCPUs (AMD EPYC), summing to 3.4 min.", "Together these used 9.7 vCPU-hours.", "These runs were for 5 cuts of its faces together."]}}